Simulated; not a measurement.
{"formula": "MnSiO3", "space_group": "C2/c", "property": "dielectric response", "method": {"name": "r²SCAN+U (U = 1.7 eV on Mn) finite displacements for the vibrations and the Born charges, by forces and Berry phases, and HSE06 perturbation theory for the electronic permittivity, at 0 K, in its magnetic order", "program": "dft", "known_error": "In our tests of this method on magnetic insulators in which HSE06 gave a value, most of them with a U, the electronic permittivity was typically 5% from the measured one (12 crystals, whose mean errors reached 10%), and the static one typically 7% (15, many measured at room temperature, whose mean errors reached 21%)."}, "notes": ["Perturbation theory here doesn't take r²SCAN with spin, so the electronic permittivity is HSE06's, on the same structure.", "The indices and the reflectance, at normal incidence, hold well below the gap and above the vibrations, and the polarisability is by Clausius and Mossotti's relation. A single permittivity is a mean over directions, and the single index and the reflectance follow from the mean electronic permittivity. The principal indices are listed lowest first, and the birefringence is their spread.", "Tensors have x along a and y in the plane of a and b, and a Born tensor is that of the atom at its site's listed position, with a row for each direction of the field. An element's sites are numbered in the structure's order.", "The listed frequencies are harmonic, at Γ and transverse, with each degenerate set given once. Stability away from Γ wasn't calculated.", "The remaining notes are on the crystal's structure and ground state.", "In our tests on oxides of divalent Mn or Ni, the gap in r²SCAN with a U was mostly too narrow, by up to 1.8 eV.", "r²SCAN+U can choose the wrong magnetic order, or give one to a crystal that really has none."], "caution": "The crystal's structure or ground state is in some doubt; see the notes after the results.", "values": {"static_permittivity": 8.42, "electronic_permittivity": 3.0, "ionic_permittivity": 5.42, "refractive_index": 1.73, "principal_refractive_indices": [1.719, 1.728, 1.751], "birefringence": 0.032, "reflectance_below_the_gap": 0.072, "electronic_polarisability_Å3_per_formula_unit": 5.55, "static_permittivity_tensor": [[8.02, 0, -0.05], [0, 10.1, 0], [-0.05, 0, 7.2]], "electronic_permittivity_tensor": [[2.96, 0, 0.03], [0, 2.99, 0], [0.03, 0, 3.06]], "born_charges_e": [{"site": "Mn1", "mean": 2.37, "tensor": [[2.22, 0, -0.05], [0, 2.48, 0], [-0.08, 0, 2.42]]}, {"site": "Mn2", "mean": 2.3, "tensor": [[2.08, 0, 0.2], [0, 2.29, 0], [0.17, 0, 2.53]]}, {"site": "Si", "mean": 3.33, "tensor": [[3.41, 0.29, 0.06], [-0.06, 3.11, 0.26], [0.08, 0.26, 3.49]]}, {"site": "O1", "mean": -1.92, "tensor": [[-2.32, 0.06, -0.28], [0.13, -1.64, 0], [-0.29, -0.04, -1.78]]}, {"site": "O2", "mean": -1.84, "tensor": [[-1.64, -0.6, -0.17], [-0.54, -2.06, -0.2], [-0.17, -0.18, -1.83]]}, {"site": "O3", "mean": -1.91, "tensor": [[-1.6, 0.29, 0.32], [0.28, -1.79, -0.66], [0.32, -0.72, -2.35]]}], "infrared_active_frequencies_cm-1": [70, 131, 133, 176, 207, 221, 246, 256, 293, 294, 333, 353, 395, 417, 456, 472, 476, 503, 515, 609, 737, 861, 912, 958, 990, 1009, 1027], "permittivity_that_each_adds": [0.18, 0.07, 1.3, 0.0, 0.28, 0.78, 0.49, 0.1, 0.2, 0.02, 0.09, 0.02, 0.18, 0.0, 0.21, 0.56, 0.07, 0.03, 0.06, 0.08, 0.01, 0.08, 0.22, 0.17, 0.1, 0.05, 0.08], "other_optical_frequencies_cm-1": [80, 103, 118, 123, 128, 155, 161, 208, 235, 242, 260, 289, 292, 328, 344, 373, 418, 439, 490, 498, 524, 532, 645, 744, 862, 954, 966, 977, 986, 1034], "highest_polar_longitudinal_frequency_cm-1": 1105}, "measured": ["Measured on MnSiO3 (rhodonite, P-1): refractive index 1.733 (at 589 nm).", "Measured on MnSiO3 (rhodonite, P-1): refractive index 1.73 (at 589 nm, anisotropic crystal).", "Measured on MnSiO3 (rhodonite, P-1): refractive index 1.73 (at 589 nm, single value for birefringent mineral).", "Measured on MnSiO3 (rhodonite, P-1): size of the birefringence 0.014 (at 589 nm).", "Measured on MnSiO3 (rhodonite, P-1): size of the birefringence 0.014 (natural gem material).", "Measured on MnSiO3 (rhodonite, P-1): size of the birefringence 0.01.", "Measured on MnSiO3 (rhodonite, P-1): static permittivity 7.1.", "Measured on MnSiO3 (rhodonite, P-1): static permittivity 7.1 (natural mineral)."], "structure": {"cell": {"a": 9.917, "b": 9.253, "c": 5.362, "beta": 109.28}, "sites": [["Mn", "4e", 0, 0.1018, 0.25], ["Mn", "4e", 0, 0.742, 0.25], ["Si", "8f", 0.2022, 0.4142, 0.2308], ["O", "8f", 0.1245, 0.0892, 0.661], ["O", "8f", 0.1258, 0.2611, 0.1393], ["O", "8f", 0.1477, 0.4832, 0.4637]], "relaxed_in": "r²SCAN+U (U = 1.7 eV on Mn)", "starting_structure": "a calculated one from the Materials Project"}, "ground_state": {"method": "r²SCAN+U", "program": "dft", "energy_above_hull_meV_per_atom": 5, "magnetic_order": "antiferromagnetic"}, "notes_on_the_results": {"notes": ["Of the 5.42 that the ions add to the mean permittivity, 1.30 comes from the vibration at 133 cm⁻¹ (kinetic energy 51% O, 38% Mn and 11% Si), 0.78 from that at 221 cm⁻¹ (51% Mn and 46% O) and 0.56 from that at 472 cm⁻¹ (72% O and 24% Si). The lowest vibration that adds 0.1 or more is at 70 cm⁻¹ (79% O and 14% Mn), and adds 0.18. The polar vibrations' mean frequency, weighted by what each adds and taken over inverse squares, is 186 cm⁻¹.", "The lowest optical vibration's kinetic energy is 79% O and 14% Mn, and the highest one's 87% O and 13% Si.", "The structure's symmetry forbids piezoelectricity.", "For comparison, the crystal was relaxed again and calculated wholly in PBEsol, with a U of 3.9 eV on Mn. Its volume there is 0.5% larger. That gives a mean electronic permittivity of 3.30 and a static one of 9.16, with the lowest vibration at 59 cm⁻¹. That relaxation, and any run in PBEsol with phonons or Berry phases, count in this record's times, but not in its values.", "The remaining notes are on the crystal's structure and ground state.", "The crystal lies 5 meV per atom above another structure of this formula, a measured one (COD 1544673) in space group P-1."]}, "run_times": {"this_property": ["r²SCAN+U finite-difference Γ-point phonons with their ground state (20 atoms, 40 k-points, spin-polarised): 16 min on 16 vCPUs (AMD EPYC).", "r²SCAN+U single point with Berry-phase polarisation, 31 runs (20 atoms, 80 k-points, spin-polarised): 54 s to 1.8 min each on 16 vCPUs (AMD EPYC), summing to 38 min.", "HSE06 single point (20 atoms, 12 k-points, spin-polarised): 33 s on 16 vCPUs (AMD EPYC).", "HSE06 DFPT permittivity and Born charges with their ground state (20 atoms, 12 k-points, spin-polarised): 7.2 min on 16 vCPUs (AMD EPYC).", "PBEsol+U single point (20 atoms, 40 k-points, spin-polarised): 14 s on 4 vCPUs (AMD EPYC).", "PBEsol+U single point (20 atoms, 168 k-points, spin-polarised): 20 s on 16 vCPUs (AMD EPYC).", "PBEsol+U relaxation (20 atoms, 40 k-points, spin-polarised, 6 steps): 16 s on 16 vCPUs (AMD EPYC).", "PBEsol+U single point with band energies, 3 runs (20 atoms, 168 k-points, spin-polarised): from 18 s (bands at 17 k-points) to 34 s (bands at 106 k-points) on 16 vCPUs (AMD EPYC), summing to 74 s.", "PBEsol+U DFPT Γ-point phonons, permittivity and Born charges with their ground state (20 atoms, 40 k-points, 96-point k-mesh for the field's response in a reduced basis, spin-polarised): 12 min on 16 vCPUs (AMD EPYC).", "Together these used 20 vCPU-hours."]}}